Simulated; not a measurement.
{"series": "Knocking Si, kicked with any ligands of its own, off Si(111), with one H on each top Si atom, along the normal, after a modification (9 in the cell, or 7.8 per nm²)", "what_changes": "the modifier, and with it the site", "about": "These values are gathered from the members' own records, and the series may have further members that aren't given here. A pair of members is compared in the methods that have both. The methods disagree on it if two put it in opposite orders, each by more than any stated margin, and it's otherwise too close to tell if one is within that margin. Signs are counted likewise. A percentage is null where the mean size is within the margin. Agreement between methods doesn't show that they're right.", "quantities": [{"quantity": "the least kick that takes it off, in eV", "methods_and_checks": ["Molecular dynamics in r²SCAN in VASP, on few k-points, with each threshold found to within 3%. Where surfaces are compared, each has one site, chosen for its few bonds to the host, and beside a foreign atom if any is. It needn't be the easiest site. A group's atoms all get the same velocity, and the threshold for a recoil of just one of them could be quite different. A sample was searched again in other functionals. Three thresholds in r²SCAN were checked against electron-beam damage. A threshold's largest part is the energy to free an atom, which was checked by 24 elements' cohesive energies, without zero-point or spin–orbit terms. In r²SCAN those are a mean of 0.36 eV (6%) off, and the differences between elements 0.51 eV (25%), of which 94% have the right sign. The three thresholds meet the marks that were set beforehand, but those differences miss theirs, of 20%, so a comparison between elemental solids is rough."], "members": [{"member": "H replaced by Br: SiBr from atom 54, with 3 bonds to Si", "note": "A weaker kick tears the group apart, so this doesn't show how strongly its leading atom is held. Its own record lists doubts.", "r²SCAN": 15.7}, {"member": "H replaced by Cl: SiCl from atom 54, with 3 bonds to Si", "r²SCAN": 8.32}, {"member": "H replaced by F: SiF from atom 36, with 3 bonds to Si", "r²SCAN": 7.3}, {"member": "H replaced by I: SiI from atom 36, with 3 bonds to Si", "note": "Si leaves. A weaker kick tears the group apart, so this doesn't show how strongly its leading atom is held. Its own record lists doubts.", "r²SCAN": 28.3}]}, {"quantity": "the frozen removal energy, in eV", "methods_and_checks": ["In VASP, on few k-points. The energy to take the kicked atoms far away with every atom frozen, theirs and the slab's, as single points on the r²SCAN structure. The slab and the free atoms are each neutral, and each the lowest that a few starting spins led to. The other methods start from r²SCAN's electronic states, and only rVV10 has long-range dispersion. Nothing relaxes, so it's more than a desorption energy. It can't be measured."], "members": [{"member": "H replaced by Br: SiBr from atom 54, with 3 bonds to Si", "note": "Its own record lists doubts.", "r²SCAN": 6.06, "r²SCAN+rVV10": 6.4, "PBEsol": 5.89, "RPBE": 4.87, "HSE06": 6.12}, {"member": "H replaced by Cl: SiCl from atom 54, with 3 bonds to Si", "r²SCAN": 6.14, "r²SCAN+rVV10": 6.44, "PBEsol": 5.94, "RPBE": 5.08, "HSE06": 6.22}, {"member": "H replaced by F: SiF from atom 36, with 3 bonds to Si", "r²SCAN": 6.08, "r²SCAN+rVV10": 6.26, "PBEsol": 5.89, "RPBE": 5.19, "HSE06": 6.21}, {"member": "H replaced by I: SiI from atom 36, with 3 bonds to Si", "note": "Its own record lists doubts.", "r²SCAN": 5.62, "r²SCAN+rVV10": 6.05, "PBEsol": 5.61, "RPBE": 4.33, "HSE06": 5.73}], "agreement": {"margin": 0.1, "all methods": {"on_each_member's_sign": {"agree": 4, "disagree": 0}, "on_each_pair's_order": {"agree": 3, "disagree": 2, "too_close_to_tell": 1}}, "r²SCAN+rVV10 against r²SCAN": {"on_each_member's_sign": {"agree": 4, "disagree": 0}, "on_each_pair's_order": {"agree": 3, "disagree": 0, "too_close_to_tell": 3}, "mean_difference": 0.313, "mean_absolute_difference_as_percent_of_the_mean_size": 5.2, "mean_absolute_difference_in_changes_between_members_as_percent_of_their_mean_size": 50.0}, "PBEsol against r²SCAN": {"on_each_member's_sign": {"agree": 4, "disagree": 0}, "on_each_pair's_order": {"agree": 3, "disagree": 0, "too_close_to_tell": 3}, "mean_difference": -0.142, "mean_absolute_difference_as_percent_of_the_mean_size": 2.4, "mean_absolute_difference_in_changes_between_members_as_percent_of_their_mean_size": 37.3}, "RPBE against r²SCAN": {"on_each_member's_sign": {"agree": 4, "disagree": 0}, "on_each_pair's_order": {"agree": 3, "disagree": 0, "too_close_to_tell": 3}, "mean_difference": -1.11, "mean_absolute_difference_as_percent_of_the_mean_size": 18.5, "mean_absolute_difference_in_changes_between_members_as_percent_of_their_mean_size": 84.2}, "HSE06 against r²SCAN": {"on_each_member's_sign": {"agree": 4, "disagree": 0}, "on_each_pair's_order": {"agree": 3, "disagree": 0, "too_close_to_tell": 3}, "mean_difference": 0.095, "mean_absolute_difference_as_percent_of_the_mean_size": 1.6, "mean_absolute_difference_in_changes_between_members_as_percent_of_their_mean_size": 15.2}}}]}